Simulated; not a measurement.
{"material": "amorphous Ge₀.₉Ta₀.₁O₂.₀₅ on 4H-SiC", "family": "amorphous insulators on GaN and silicon carbide", "design": {"channel": "4H-SiC", "host": "Ge", "guest": "Ta", "share": 0.1, "nitrogen": 0}, "what": "one cell of amorphous Ge₀.₉Ta₀.₁O₂.₀₅", "formula": "Ta4Ge33O76", "method": "Quenched from the melt with the learned potential PET-MAD, which also gave the vibrations, and relaxed with its cell in r²SCAN (our DFT code). The gap with vibrations is from one snapshot, so its difference from the gap at rest is noisy. A gap is at Γ. It passes over one filled level for every 20 anions, and up to as many empty ones that are spread over fewer than ten atoms. The optical permittivity is from r²SCAN in VASP.", "check_against_measurements": {"summary": "Barriers for holes were compared with 18 photoemission values from three groups, mostly of simple oxides on GaN. A change of insulator within one group's values was 0.63 eV off, against 1.03 eV for predicting no change, but among the metal oxides alone it was hardly better than predicting no change. Barriers for electrons failed the same check (1.6 eV off, no better than no change), and oxynitrides, the interface's own dipole and the other properties are unchecked.", "properties": {"barrier for holes": {"bar": "missed, with an error in a change of 0.63 eV, where 0.5 was allowed and predicting no change gives 1.03", "least_change_taken_as_resolved": "0.65 eV"}}, "failed": {"barrier for electrons": "an error in a change of 1.63 eV, against a bar of 0.50 and 1.60 for predicting no change"}}, "known_limit": "Against 12 measured cases on GaN and SiC, ten of this method's conduction edges were within about 0.8 eV, as often high as low. MgO's was about 3 eV too low, and that of an oxide of Al and Ti 1.5 eV too high. So a change in the barrier for electrons between insulators was no better than predicting none.", "caveats": ["By our own rule, a cell is partly crystallised if its cations' strongest Bragg peak is over half a perfect crystal's. Glassy ones have 0.15 to 0.4 of it, and some lie between.", "The hybrid's gaps of these glasses can miss those of real films by about 2 eV either way. Silica's is 9.9 eV against a measured 8.9 (Afanas'ev and Stesmans, 2000), and MgO's barriers on GaN are 2.3 eV for holes and 0.1 for electrons, against a measured 1.2 and 2.8 (Supardan and colleagues, 2019)."], "quench_ps": 14.4, "partly_crystallised": false, "density_g_cm3": 3.718, "optical_permittivity_zz": 2.617, "gap_ev": {"r2scan": 3.46, "hse06": 4.59, "dielectric_dependent_pbe0": 6.709, "dielectric_dependent_pbe0_with_vibrations": 6.386}, "cations": {"Ge": {"anions_around": 4.121, "median_bond_angstrom": 1.755}, "Ta": {"anions_around": 5.25, "median_bond_angstrom": 1.935}}, "largest_force_left_ev_angstrom": 0.029, "structure_from_learned_potential": {"lattice_angstrom": [[12.472, 0.0, 0.0], [0.0, 12.472, 0.0], [0.0, 0.0, 12.472]], "sites_fractional": [["O", 0.8089, 0.4115, 0.4369], ["O", 0.1755, 0.1822, 0.5262], ["O", 0.9315, 0.8174, 0.5516], ["O", 0.2494, 0.0644, 0.1197], ["Ge", 0.2378, 0.9355, 0.1673], ["Ge", 0.688, 0.9683, 0.7147], ["Ge", 0.8334, 0.5549, 0.6585], ["Ge", 0.5217, 0.7945, 0.718], ["O", 0.4852, 0.4207, 0.9841], ["O", 0.0116, 0.8089, 0.7538], ["O", 0.7139, 0.5604, 0.5827], ["Ge", 0.7954, 0.5008, 0.9218], ["O", 0.1992, 0.8879, 0.6163], ["O", 0.1981, 0.4809, 0.22], ["O", 0.9417, 0.5115, 0.5793], ["Ta", 0.004, 0.0291, 0.2368], ["Ge", 0.3807, 0.7928, 0.0244], ["O", 0.8412, 0.6806, 0.7156], ["O", 0.4199, 0.9071, 0.9497], ["Ge", 0.3292, 0.9442, 0.6185], ["O", 0.9768, 0.9798, 0.3844], ["Ge", 0.7338, 0.3088, 0.3703], ["O", 0.3929, 0.9387, 0.4929], ["Ge", 0.0968, 0.2319, 0.4209], ["O", 0.2477, 0.2861, 0.1178], ["O", 0.3742, 0.6715, 0.9557], ["Ge", 0.6558, 0.4379, 0.5556], ["O", 0.1404, 0.4106, 0.5997], ["O", 0.0051, 0.4734, 0.356], ["O", 0.5709, 0.789, 0.8507], ["O", 0.9221, 0.4308, 0.9257], ["O", 0.7295, 0.4171, 0.0263], ["O", 0.3153, 0.0675, 0.6913], ["Ge", 0.5083, 0.1667, 0.3943], ["O", 0.0632, 0.1519, 0.3149], ["O", 0.8125, 0.46, 0.7638], ["O", 0.304, 0.5781, 0.7864], ["O", 0.1236, 0.9973, 0.7986], ["O", 0.8526, 0.2223, 0.7783], ["Ge", 0.411, 0.9602, 0.353], ["Ge", 0.1756, 0.6406, 0.7815], ["Ge", 0.7612, 0.3121, 0.7487], ["O", 0.1024, 0.9237, 0.2076], ["O", 0.6163, 0.8674, 0.6446], ["O", 0.7143, 0.3267, 0.6147], ["O", 0.1467, 0.6378, 0.643], ["O", 0.5891, 0.0621, 0.4368], ["O", 0.4777, 0.7682, 0.1242], ["Ge", 0.1441, 0.4633, 0.3446], ["O", 0.6386, 0.32, 0.8238], ["Ge", 0.9031, 0.6119, 0.1011], ["Ge", 0.7293, 0.4386, 0.1648], ["O", 0.6239, 0.394, 0.424], ["O", 0.8741, 0.9589, 0.1921], ["O", 0.4151, 0.3395, 0.2177], ["O", 0.9861, 0.289, 0.4875], ["O", 0.7765, 0.9611, 0.4885], ["Ge", 0.2009, 0.5346, 0.5678], ["Ge", 0.4265, 0.3691, 0.529], ["O", 0.23, 0.4541, 0.9446], ["Ta", 0.1665, 0.1821, 0.0489], ["Ge", 0.5592, 0.9122, 0.9227], ["O", 0.1908, 0.5619, 0.4324], ["Ge", 0.2125, 0.1047, 0.7837], ["O", 0.8144, 0.912, 0.7389], ["O", 0.084, 0.3057, 0.9935], ["O", 0.9216, 0.7426, 0.1454], ["Ta", 0.0648, 0.4537, 0.962], ["O", 0.1854, 0.3332, 0.3777], ["O", 0.7717, 0.1876, 0.43], ["O", 0.7726, 0.3235, 0.2365], ["Ge", 0.7114, 0.082, 0.5012], ["Ge", 0.421, 0.5566, 0.6942], ["O", 0.3548, 0.5164, 0.0984], ["O", 0.839, 0.6231, 0.9768], ["Ge", 0.1352, 0.8703, 0.7416], ["O", 0.463, 0.4834, 0.8078], ["O", 0.6129, 0.9354, 0.0511], ["O", 0.5023, 0.6659, 0.6676], ["O", 0.1639, 0.2295, 0.7406], ["Ge", 0.942, 0.4212, 0.4703], ["Ge", 0.5171, 0.388, 0.3001], ["O", 0.6646, 0.5418, 0.8771], ["Ge", 0.5762, 0.8583, 0.1662], ["Ge", 0.8913, 0.8083, 0.6849], ["Ge", 0.8313, 0.8248, 0.2151], ["O", 0.304, 0.9021, 0.2865], ["O", 0.6186, 0.0037, 0.8336], ["O", 0.4006, 0.8636, 0.7085], ["O", 0.3426, 0.5292, 0.5798], ["Ge", 0.2039, 0.2846, 0.6201], ["O", 0.0409, 0.1146, 0.1104], ["O", 0.8202, 0.5431, 0.192], ["Ge", 0.3046, 0.405, 0.1667], ["O", 0.5816, 0.2525, 0.3066], ["O", 0.3373, 0.3247, 0.6276], ["O", 0.5298, 0.9157, 0.2871], ["O", 0.6023, 0.4688, 0.2216], ["Ge", 0.5802, 0.4307, 0.883], ["O", 0.4023, 0.1003, 0.3341], ["O", 0.5208, 0.4476, 0.6065], ["O", 0.2037, 0.7729, 0.8187], ["O", 0.6975, 0.7935, 0.1904], ["Ta", 0.3642, 0.5191, 0.9471], ["O", 0.2569, 0.8289, 0.0781], ["O", 0.6916, 0.088, 0.6404], ["Ge", 0.8875, 0.8913, 0.4422], ["O", 0.8483, 0.794, 0.3503], ["O", 0.082, 0.5643, 0.8495], ["O", 0.4806, 0.2398, 0.5087], ["O", 0.2313, 0.1401, 0.9184], ["O", 0.0266, 0.5417, 0.0801], ["O", 0.4216, 0.4294, 0.4015]]}, "structure_after_r2scan": {"lattice_angstrom": [[13.057, -0.045, 0.853], [-0.045, 11.796, -0.32], [0.853, -0.32, 12.64]], "sites_fractional": [["O", 0.8725, 0.4285, 0.4072], ["O", 0.1751, 0.1758, 0.516], ["O", 0.9011, 0.7898, 0.542], ["O", 0.2487, 0.0759, 0.114], ["Ge", 0.2379, 0.955, 0.1843], ["Ge", 0.6908, 0.9907, 0.7192], ["Ge", 0.8115, 0.5632, 0.6889], ["Ge", 0.5185, 0.8193, 0.715], ["O", 0.4059, 0.372, 0.9109], ["O", 1.0, 0.8204, 0.7249], ["O", 0.7244, 0.5743, 0.5929], ["Ge", 0.7758, 0.411, 0.9109], ["O", 0.2049, 0.8742, 0.6216], ["O", 0.2139, 0.5057, 0.2276], ["O", 0.9294, 0.5164, 0.6181], ["Ta", 0.0009, 0.0282, 0.2447], ["Ge", 0.3969, 0.796, 0.0414], ["O", 0.8199, 0.7009, 0.7419], ["O", 0.4319, 0.9269, 0.9813], ["Ge", 0.3277, 0.9345, 0.6177], ["O", 0.9686, 0.9602, 0.3838], ["Ge", 0.7836, 0.3271, 0.3752], ["O", 0.3865, 0.9042, 0.4865], ["Ge", 0.0998, 0.2352, 0.428], ["O", 0.2394, 0.3055, 0.1059], ["O", 0.3706, 0.6865, 0.9552], ["Ge", 0.6699, 0.4473, 0.5566], ["O", 0.1717, 0.4115, 0.5907], ["O", 0.0542, 0.5287, 0.4235], ["O", 0.565, 0.8082, 0.8386], ["O", 0.9266, 0.4036, 0.8839], ["O", 0.7782, 0.3405, 0.0352], ["O", 0.3055, 0.0727, 0.6771], ["Ge", 0.5332, 0.1588, 0.412], ["O", 0.0536, 0.1494, 0.3312], ["O", 0.7541, 0.4683, 0.7775], ["O", 0.3154, 0.582, 0.7849], ["O", 0.1101, 0.0069, 0.7982], ["O", 0.7752, 0.2657, 0.829], ["Ge", 0.3888, 0.9734, 0.3651], ["Ge", 0.1871, 0.6337, 0.7768], ["Ge", 0.7076, 0.2769, 0.7246], ["O", 0.1045, 0.9244, 0.2065], ["O", 0.6128, 0.9048, 0.6453], ["O", 0.7403, 0.3352, 0.5994], ["O", 0.1912, 0.6458, 0.6386], ["O", 0.6202, 0.0559, 0.4389], ["O", 0.497, 0.761, 0.1152], ["Ge", 0.1716, 0.48, 0.3584], ["O", 0.574, 0.2957, 0.7565], ["Ge", 0.8569, 0.5921, 0.0734], ["Ge", 0.735, 0.3982, 0.1601], ["O", 0.671, 0.4074, 0.4223], ["O", 0.8782, 0.9596, 0.2008], ["O", 0.3988, 0.3355, 0.216], ["O", 0.9999, 0.3043, 0.5124], ["O", 0.7847, 0.9685, 0.5141], ["Ge", 0.2454, 0.5329, 0.5609], ["Ge", 0.451, 0.3685, 0.5328], ["O", 0.2081, 0.492, 0.9594], ["Ta", 0.1665, 0.1884, 0.047], ["Ge", 0.5633, 0.9302, 0.9291], ["O", 0.2619, 0.5542, 0.4268], ["Ge", 0.2063, 0.1111, 0.7816], ["O", 0.8111, 0.9375, 0.7328], ["O", 0.086, 0.2991, 0.9832], ["O", 0.8676, 0.7377, 0.1085], ["Ta", 0.0461, 0.4418, 0.935], ["O", 0.1824, 0.3323, 0.3594], ["O", 0.8019, 0.192, 0.4253], ["O", 0.7848, 0.2996, 0.2409], ["Ge", 0.727, 0.0962, 0.501], ["Ge", 0.4443, 0.5657, 0.6966], ["O", 0.375, 0.514, 0.0818], ["O", 0.7916, 0.5602, 0.9658], ["Ge", 0.1208, 0.8692, 0.7409], ["O", 0.4925, 0.5299, 0.815], ["O", 0.6253, 0.9381, 0.044], ["O", 0.5076, 0.6866, 0.6508], ["O", 0.1668, 0.2404, 0.7378], ["Ge", 0.9624, 0.4436, 0.4963], ["Ge", 0.5092, 0.3548, 0.2778], ["O", 0.6278, 0.4166, 0.945], ["Ge", 0.5733, 0.8707, 0.1621], ["Ge", 0.8814, 0.8159, 0.6803], ["Ge", 0.8129, 0.8277, 0.2135], ["O", 0.2724, 0.9662, 0.3142], ["O", 0.6209, 0.0331, 0.8435], ["O", 0.3969, 0.8779, 0.7127], ["O", 0.3736, 0.5119, 0.5889], ["Ge", 0.2186, 0.2751, 0.6089], ["O", 0.0463, 0.1211, 0.1224], ["O", 0.7956, 0.5287, 0.187], ["Ge", 0.3098, 0.4138, 0.1611], ["O", 0.567, 0.2229, 0.2915], ["O", 0.3513, 0.2903, 0.6007], ["O", 0.4937, 0.9473, 0.2649], ["O", 0.6033, 0.4293, 0.2012], ["Ge", 0.5364, 0.3942, 0.8628], ["O", 0.4068, 0.1132, 0.4113], ["O", 0.5368, 0.4552, 0.6102], ["O", 0.168, 0.7739, 0.8265], ["O", 0.6788, 0.833, 0.2207], ["Ta", 0.3442, 0.5239, 0.94], ["O", 0.2846, 0.8267, 0.1261], ["O", 0.7055, 0.1248, 0.6499], ["Ge", 0.8732, 0.8732, 0.44], ["O", 0.8271, 0.7848, 0.342], ["O", 0.0927, 0.5373, 0.8166], ["O", 0.5407, 0.2537, 0.5205], ["O", 0.2339, 0.1356, 0.9109], ["O", 0.9865, 0.5392, 0.0468], ["O", 0.4525, 0.4126, 0.4032]]}, "run_times": ["r²SCAN and HSE06 on the channel's crystal in our DFT code (8 atoms): 8 s on 16 vCPUs (Intel Xeon).", "melt, quench and vibrations of the glass with PET-MAD, 6 runs (113 atoms): 2,566 to 3,112 s each on 4 vCPUs (AMD EPYC).", "r²SCAN relaxation of the glass in our DFT code, 6 runs (113 atoms): 136 to 574 s each on 16 vCPUs (AMD EPYC, Intel Xeon).", "levels of the glass in our DFT code, once with HSE06 and twice with dielectric-dependent PBE0, 6 runs (113 atoms): 417 to 1,131 s each on 16 vCPUs (AMD EPYC, Intel Xeon).", "melt and quench of the insulator on the channel with PET-MAD, 10 runs (290 atoms): 890 to 2,941 s each on 16 vCPUs (AMD EPYC, Intel Xeon).", "r²SCAN relaxation of the stack in our DFT code, 10 runs (386 atoms): 218 to 754 s each on 16 vCPUs (AMD EPYC, Intel Xeon)."]}